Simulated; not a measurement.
{"formula": "IrPtZn4Ge2", "space_group": "P-6m2", "property": "plasma frequency and Fermi velocity", "method": {"name": "r²SCAN", "program": "The DFT code and BoltzTraP2 26.3.1", "known_error": "In our tests on 28 metals, its plasma frequencies missed the measured ones by 13% in the median and were mostly too high, most of all in the magnets Fe and FeSn, at 1.7 and 2.6 times the measured."}, "notes": ["BoltzTraP2 interpolated the bands from 364 irreducible k-points. The sums over the Fermi surface are at 300 K, without spin–orbit coupling. The plasma frequency is Drude's, unscreened. All electrons are taken to have one mean free path λ, which isn't calculated. Correlations that make electrons heavier are left out."], "structure": {"cell": {"a": 4.217, "c": 8.105}, "sites": [["Ir", "1a", 0, 0, 0], ["Pt", "1d", "1/3", "2/3", 0.5], ["Zn", "2g", 0, 0, 0.3208], ["Zn", "2h", "1/3", "2/3", 0.172], ["Ge", "1e", "2/3", "1/3", 0], ["Ge", "1f", "2/3", "1/3", 0.5]], "relaxed_in": "r²SCAN", "starting_structure": "a calculated one from the Open Quantum Materials Database"}, "values": {"plasma_frequency_eV": 4.6, "rms_fermi_velocity_1e5_m_per_s": 8.72, "resistivity_times_mean_free_path_1e-16_ohm_m2": 23.8, "lowest_plasma_frequency_eV": 1.57, "highest_plasma_frequency_eV": 5.52, "resistivity_times_mean_free_path_along_best_axis_1e-16_ohm_m2": 16.9, "resistivity_times_mean_free_path_along_worst_axis_1e-16_ohm_m2": 137}, "ground_state": {"method": "r²SCAN", "program": "dft", "energy_above_hull_meV_per_atom": 54, "magnetic_order": "none"}, "notes_on_the_results": {"notes": ["The plasma frequency is 5.52 eV in the ab plane and 1.57 along c, with a root mean square of 4.60. On their own k-mesh, these sums have 0.17 states per eV and atom at the Fermi level.", "The resistivity times λ is 16.9 × 10⁻¹⁶ Ω m² in the ab plane and 137 along c, with a harmonic mean of 23.8."]}, "run_times": {"this_property": ["r²SCAN single point with band energies, 2 runs (8 atoms, 500 k-points): 21 s (bands at 64 k-points) and 38 s (bands at 150 k-points) on 4 vCPUs (Intel Xeon).", "r²SCAN single point with band energies, 3 runs (8 atoms, 500 k-points): from 14 s (bands at 320 k-points) to 15 s (bands at 364 k-points) on 16 vCPUs (AMD EPYC), summing to 43 s.", "BoltzTraP2, band interpolation and Boltzmann transport, 3 runs (8 atoms, 5 bands): from 10 s (64 irreducible k-points) to 10 s (364 irreducible k-points) on 4 vCPUs (Intel Xeon), summing to 30 s.", "Together these used 17 vCPU-minutes."]}}